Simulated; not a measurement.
{"material": "amorphous SiO₂/largely crystalline HfO₂ with an oxide layer of 75% Tl and 25% La", "family": "dipole layers between amorphous silica and largely crystalline hafnia", "design": {"dopant": "Tl", "codopant": "La", "share": 25}, "added_cations_1e14_per_cm2": {"La": 1.81, "Tl": 5.44}, "method": "Learned potentials made this structure. NEP89 quenched the two films, and PET-MAD relaxed them, and then, with every mass set to 25 u, melted the middle of the stack at 5000 K, held it at 3200 K for 4.5 ps, cooled it to 1400 K in 9 ps and then to 100 K, and relaxed it. r²SCAN at 500 eV (PAW, Γ point, dipole correction) then relaxed it for up to 12 steps, towards 0.12 eV/Å. Atoms tagged 0 stayed where the potentials put them, and those tagged 2 moved as one body. The undoped stacks' and crystalline oxides' values were calculated beforehand in the DFT code, with the same PAW files. A threshold shift is the vacuum step of a blank, which is the same stack with a layer of HfO₂, less this stack's.", "check_against_measurements": "This method missed its check: for six elements, differences between mean shifts were 0.32 V off, where 0.25 was allowed and predicting no change gives 0.44. That supports a large change's direction, and not its size. The other quantities are unchecked. No measured shift was compared for Tl.", "limits": "There is no silicon channel, gate metal or fixed charge, and the layer was put at the interface by hand. The potentials have no explicit long-range electrostatics. PET-MAD's energies favour large dipoles more than r²SCAN's do, so it probably exaggerates differences between layers. The slab's free faces can set its gap. The melt's height is fixed by an assumed volume for each oxide, which the added thickness mostly repeats.", "note": "This is one small glass. Its step scatters from glass to glass by 0.6 to 1.2 V, depending on the layer, so only the mean of many is a prediction. A state's shares are as the DFT code divides it among the atoms, and another division would give other shares.", "zero_of_the_shifts": "The blank only adds HfO₂ to HfO₂, which should shift nothing, yet its vacuum step lies 0.26 ± 0.05 V from that of the stack with no layer, for an unknown cause. So the zero of these shifts is unsure by about that much, and those from the blank were mostly more negative than the measured ones.", "threshold_shift_of_all_cells_V": {"mean": -1.09, "standard_error": 0.087, "cells": 125, "mean_from_the_stack_with_no_layer": -0.82}, "r2SCAN": {"vacuum_step_hafnia_less_silica_eV": -0.425, "slab_gap_eV": 3.423, "highest_filled_state_shares": {"O": 0.61, "Si": 0.02, "Hf": 0.02, "Tl": 0.34, "La": 0.0}, "lowest_empty_state_shares": {"O": 0.36, "Si": 0.01, "Hf": 0.05, "Tl": 0.57, "La": 0.01}, "threshold_shift_V": -1.961, "largest_force_left_eV_per_angstrom": 0.118, "dopants": {"La": {"effective_coordination_number": 5.51, "oxygen_bond_angstrom": 2.431, "share_of_its_oxygens_on_Si": 0.23, "share_of_its_oxygens_on_Hf": 1.0}, "Tl": {"effective_coordination_number": 3.63, "oxygen_bond_angstrom": 2.677, "share_of_its_oxygens_on_Si": 0.65, "share_of_its_oxygens_on_Hf": 0.5}}, "Si_O_Si_bridges": 43, "oxygens_on_one_Si": 10, "O_O_bonds": 0}, "structure_from_the_learned_potentials": {"cell_angstrom": [10.5, 10.5, 29.0], "elements": "O Si Si Si O O O Si O O O Si Si O Si O Si Si Si O Si O O Si O O O Si Si O O O O O Si O O Si O O Si O O O O Si O O Si O O O O Si O Si O O O Si Si O O Si O O O O O O O O Hf O O Hf O O O O Hf O O Hf Hf O Hf O O O Hf O Hf O O O O O Hf O Hf O O O Hf O O Hf O O Hf Hf O O Hf O O O O Hf Hf O O O O Hf O Hf O O Hf O O O Hf O O O Hf O Hf O O Hf Tl Tl O O Tl Tl La O La O O O Tl Tl", "tags": "11100011111001000110111001011001110001011000001100101011000001110010000121212211121221122211111221212111221211112122221122111122221211222222112111111111111111", "positions_angstrom": [[3.318, 4.096, 12.215], [4.478, 4.517, 13.302], [6.416, 7.33, 9.034], [1.159, 3.825, 5.812], [6.919, 7.622, 5.828], [6.469, 1.469, 6.049], [10.065, 4.117, 9.704], [10.377, 2.731, 10.494], [0.372, 5.968, 15.527], [2.491, 7.847, 16.339], [3.835, 9.659, 11.148], [8.874, 3.632, 6.138], [10.361, 4.846, 8.313], [4.392, 1.691, 19.966], [3.841, 4.795, 5.616], [1.033, 4.197, 7.399], [7.846, 0.888, 6.727], [7.138, 1.015, 9.746], [4.644, 9.814, 9.753], [4.77, 3.497, 5.217], [7.974, 1.885, 11.773], [10.072, 1.328, 9.723], [5.471, 8.458, 9.666], [8.081, 8.376, 6.712], [1.217, 0.791, 8.049], [7.932, 0.335, 11.032], [1.856, 8.238, 7.23], [6.377, 6.329, 11.912], [0.503, 0.041, 9.273], [8.982, 2.022, 6.431], [10.392, 9.069, 8.681], [2.351, 7.383, 12.395], [6.748, 6.329, 10.265], [7.278, 2.521, 10.379], [2.26, 1.358, 6.946], [3.602, 4.779, 7.215], [3.718, 9.927, 8.439], [1.626, 6.469, 16.437], [2.317, 4.683, 5.024], [5.491, 8.596, 16.49], [3.033, 3.126, 10.959], [7.567, 8.204, 8.271], [1.594, 2.268, 5.797], [10.159, 4.002, 5.186], [4.715, 6.122, 5.294], [6.066, 3.047, 6.1], [7.245, 1.761, 13.145], [5.594, 0.594, 9.716], [0.318, 7.854, 7.705], [0.245, 6.421, 8.479], [1.443, 10.287, 10.564], [8.157, 9.908, 6.17], [2.282, 0.308, 13.15], [4.162, 3.597, 8.157], [1.418, 3.021, 10.867], [3.784, 7.395, 13.086], [7.372, 3.883, 5.576], [3.384, 2.216, 7.758], [7.768, 0.681, 8.312], [3.17, 9.232, 7.063], [5.41, 7.195, 6.304], [3.807, 3.862, 9.711], [9.458, 2.616, 11.828], [2.655, 0.218, 11.625], [5.585, 6.609, 7.819], [2.811, 0.039, 6.17], [3.441, 1.593, 11.117], [9.612, 7.793, 6.584], [8.996, 4.578, 7.46], [4.389, 8.449, 6.372], [5.712, 3.369, 7.672], [5.844, 4.841, 12.452], [4.288, 10.485, 23.548], [8.124, 5.367, 16.75], [5.76, 10.486, 22.163], [3.131, 10.418, 19.788], [2.995, 8.743, 23.92], [8.28, 6.984, 21.968], [3.993, 5.964, 13.959], [7.108, 8.72, 20.358], [0.91, 1.86, 18.321], [8.283, 3.485, 21.97], [7.101, 5.179, 20.263], [4.288, 3.486, 23.55], [6.872, 5.238, 22.454], [1.777, 8.967, 20.358], [9.94, 4.986, 17.27], [5.755, 6.987, 22.161], [0.189, 1.735, 23.971], [0.188, 8.737, 23.973], [8.498, 10.389, 19.872], [7.206, 3.309, 18.283], [8.384, 3.414, 19.864], [7.137, 10.476, 18.397], [9.448, 5.156, 19.271], [3.034, 10.486, 21.962], [5.436, 8.734, 23.976], [9.635, 1.63, 19.452], [9.54, 3.485, 23.551], [7.271, 7.159, 18.354], [1.621, 5.24, 22.449], [1.82, 1.808, 20.234], [2.861, 5.394, 16.338], [4.467, 3.47, 14.488], [1.625, 1.738, 22.447], [0.504, 6.989, 22.158], [4.746, 6.809, 18.158], [6.875, 1.736, 22.456], [7.163, 1.741, 20.355], [10.219, 3.064, 17.179], [4.414, 6.98, 15.998], [6.357, 5.286, 18.024], [5.76, 3.487, 22.164], [4.698, 4.011, 18.549], [1.624, 8.738, 22.446], [0.509, 10.487, 22.157], [0.186, 5.237, 23.973], [5.433, 5.237, 23.976], [9.531, 8.721, 19.529], [3.231, 3.439, 19.879], [9.538, 6.986, 23.55], [8.286, 10.48, 21.97], [2.081, 5.055, 20.365], [1.922, 0.178, 18.046], [5.17, 2.013, 16.713], [5.846, 1.626, 18.568], [3.032, 3.488, 21.966], [9.542, 10.484, 23.55], [8.246, 5.238, 23.924], [8.249, 1.738, 23.925], [8.504, 7.062, 19.883], [2.992, 5.242, 23.92], [4.337, 8.768, 19.93], [4.563, 10.436, 18.151], [6.873, 8.736, 22.454], [3.028, 6.995, 21.964], [0.507, 3.488, 22.158], [2.996, 1.739, 23.919], [4.285, 6.988, 23.549], [5.436, 1.736, 23.976], [5.777, 8.7, 18.55], [2.283, 3.299, 18.128], [8.246, 8.735, 23.926], [3.796, 3.486, 16.488], [8.043, 7.442, 15.273], [0.214, 6.116, 12.919], [4.987, 7.243, 11.97], [0.909, 6.37, 17.895], [2.883, 6.887, 10.102], [1.08, 2.328, 14.043], [2.674, 7.071, 19.491], [5.508, 5.268, 16.21], [3.516, 10.444, 16.044], [7.538, 6.908, 12.811], [2.544, 2.0, 15.941], [4.176, 8.387, 14.291], [6.521, 9.702, 13.123], [7.306, 3.08, 15.159]]}, "structure_after_r2SCAN": {"cell_angstrom": [10.5, 10.5, 29.0], "elements": "O Si Si Si O O O Si O O O Si Si O Si O Si Si Si O Si O O Si O O O Si Si O O O O O Si O O Si O O Si O O O O Si O O Si O O O O Si O Si O O O Si Si O O Si O O O O O O O O Hf O O Hf O O O O Hf O O Hf Hf O Hf O O O Hf O Hf O O O O O Hf O Hf O O O Hf O O Hf O O Hf Hf O O Hf O O O O Hf Hf O O O O Hf O Hf O O Hf O O O Hf O O O Hf O Hf O O Hf Tl Tl O O Tl Tl La O La O O O Tl Tl", "tags": "11100011111001000110111001011001110001011000001100101011000001110010000121212211121221122211111221212111221211112122221122111122221211222222112111111111111111", "positions_angstrom": [[3.445, 3.976, 12.258], [4.679, 4.368, 13.276], [6.431, 7.313, 9.027], [1.159, 3.825, 5.812], [6.919, 7.622, 5.828], [6.469, 1.469, 6.049], [10.089, 4.118, 9.707], [10.404, 2.746, 10.522], [0.727, 5.718, 15.527], [2.841, 7.588, 16.422], [3.817, 9.582, 11.12], [8.874, 3.632, 6.138], [10.361, 4.846, 8.313], [4.742, 1.384, 19.902], [3.841, 4.795, 5.616], [1.033, 4.197, 7.399], [7.846, 0.888, 6.727], [7.15, 0.987, 9.756], [4.65, 9.778, 9.748], [4.77, 3.497, 5.217], [7.993, 1.856, 11.771], [10.116, 1.349, 9.737], [5.47, 8.419, 9.664], [8.081, 8.376, 6.712], [1.217, 0.791, 8.049], [7.984, 0.312, 11.008], [1.856, 8.238, 7.23], [6.469, 6.26, 11.872], [0.503, 0.038, 9.274], [8.982, 2.022, 6.431], [10.392, 9.069, 8.681], [2.457, 7.218, 12.543], [6.809, 6.3, 10.224], [7.277, 2.49, 10.388], [2.26, 1.358, 6.946], [3.602, 4.779, 7.215], [3.718, 9.927, 8.439], [1.958, 6.217, 16.471], [2.317, 4.683, 5.024], [5.95, 8.262, 16.415], [3.061, 3.08, 10.977], [7.567, 8.204, 8.271], [1.594, 2.268, 5.797], [10.159, 4.002, 5.186], [4.715, 6.122, 5.294], [6.066, 3.047, 6.1], [7.26, 1.684, 13.129], [5.612, 0.547, 9.736], [0.318, 7.854, 7.705], [0.245, 6.421, 8.479], [1.424, 10.231, 10.565], [8.157, 9.908, 6.17], [2.31, 0.176, 13.141], [4.162, 3.597, 8.157], [1.44, 3.064, 10.916], [3.927, 7.253, 13.152], [7.372, 3.883, 5.576], [3.384, 2.216, 7.758], [7.768, 0.681, 8.312], [3.17, 9.232, 7.063], [5.41, 7.195, 6.304], [3.813, 3.831, 9.718], [9.464, 2.612, 11.837], [2.652, 0.14, 11.612], [5.585, 6.609, 7.819], [2.811, 0.039, 6.17], [3.403, 1.524, 11.078], [9.612, 7.793, 6.584], [8.996, 4.578, 7.46], [4.389, 8.449, 6.372], [5.712, 3.369, 7.672], [5.979, 4.746, 12.357], [4.651, 10.172, 23.498], [8.464, 5.071, 16.693], [6.123, 10.173, 22.113], [3.486, 10.106, 19.736], [3.358, 8.43, 23.87], [8.644, 6.672, 21.918], [4.232, 5.815, 13.982], [7.469, 8.414, 20.302], [1.244, 1.56, 18.306], [8.647, 3.172, 21.92], [7.442, 4.881, 20.212], [4.651, 3.173, 23.5], [7.235, 4.926, 22.404], [2.145, 8.662, 20.291], [10.276, 4.694, 17.217], [6.118, 6.674, 22.11], [0.552, 1.422, 23.921], [0.552, 8.424, 23.923], [8.851, 10.088, 19.832], [7.52, 3.004, 18.248], [8.719, 3.108, 19.82], [7.501, 10.168, 18.337], [9.773, 4.834, 19.213], [3.398, 10.174, 21.912], [5.799, 8.422, 23.926], [9.965, 1.337, 19.419], [9.903, 3.172, 23.501], [7.653, 6.861, 18.3], [1.985, 4.927, 22.399], [2.163, 1.499, 20.188], [3.188, 5.14, 16.385], [4.754, 3.304, 14.439], [1.988, 1.425, 22.397], [0.867, 6.676, 22.108], [5.112, 6.554, 18.124], [7.238, 1.423, 22.406], [7.504, 1.421, 20.298], [10.579, 2.779, 17.13], [4.752, 6.716, 16.009], [6.701, 4.993, 18.003], [6.123, 3.174, 22.113], [5.017, 3.792, 18.537], [1.987, 8.425, 22.396], [0.872, 10.174, 22.107], [0.55, 4.924, 23.923], [5.796, 4.924, 23.926], [9.883, 8.428, 19.486], [3.582, 3.136, 19.829], [9.901, 6.674, 23.5], [8.649, 10.167, 21.92], [2.42, 4.736, 20.315], [2.267, -0.086, 17.97], [5.486, 1.756, 16.686], [6.198, 1.298, 18.526], [3.396, 3.175, 21.916], [9.906, 10.171, 23.499], [8.61, 4.926, 23.874], [8.612, 1.425, 23.875], [8.877, 6.769, 19.839], [3.356, 4.929, 23.87], [4.722, 8.495, 19.904], [4.92, 10.113, 18.082], [7.237, 8.423, 22.403], [3.392, 6.683, 21.914], [0.871, 3.176, 22.108], [3.36, 1.426, 23.869], [4.648, 6.675, 23.498], [5.8, 1.423, 23.926], [6.155, 8.407, 18.514], [2.652, 2.953, 18.069], [8.61, 8.423, 23.876], [4.129, 3.232, 16.443], [8.347, 7.272, 15.412], [0.294, 5.991, 12.996], [5.054, 7.146, 11.955], [1.206, 6.103, 17.908], [2.877, 6.875, 10.207], [1.265, 2.195, 14.12], [3.062, 6.75, 19.465], [5.828, 4.99, 16.188], [3.806, 10.196, 15.993], [7.608, 6.872, 12.775], [2.889, 1.764, 15.797], [4.349, 8.257, 14.329], [6.778, 9.489, 13.16], [7.623, 2.802, 15.242]]}, "run_times": ["melt and quench of 2 cells with the learned potential PET-MAD, 64 runs (158 atoms): 2,806 to 4,915 s each on 4 vCPUs (AMD EPYC, Intel Xeon).", "r²SCAN relaxation, 125 runs (158 atoms): 82 to 870 s each on 16 vCPUs (AMD EPYC, Intel Xeon).", "HSE06 single point, 4 runs (158 atoms): 416 to 994 s each on 16 vCPUs (AMD EPYC, Intel Xeon)."]}